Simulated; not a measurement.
{"formula": "CaRu2Ge2", "space_group": "I4/mmm", "property": "optical response and colour of a metal", "method": {"name": "r²SCAN", "program": "dft", "known_error": "In our tests on 21 metals, its reflectance near 633 nm missed the measured one by 4 percentage points in the median, but by 19 to 28 in copper, TiN and AuAl₂, and in an earlier test by 38 in VN."}, "notes": ["The spectrum is that of independent particles, without local fields or spin–orbit coupling. The free electrons' damping isn't calculated, but taken as 0.1 eV. The transitions between bands are smeared by 0.1 eV, and their lifetimes, which would smooth peaks and dips, are left out.", "A reflectance is a flat surface's at normal incidence, and the colour is that of its mirror reflection in daylight. They and ε are means over polarisations. The film is free-standing and has that mean ε, and the sunlight is AM1.5G. The sphere is far smaller than the wavelength, and a value for a range is a mean over photon energy.", "The lowest plasmon is taken as the first energy at which ε₁ rises through zero with an ε₂ under 2, or under 5 if that zero is sharp. The strongest peak of energy loss can lie far higher. Over 8 eV ε₁ often grazes zero, so the plasmon can be many eV wide, and another zero could have counted. Its energy hasn't been tested against measurement."], "caution": "The crystal's structure or ground state is in some doubt; see the notes after the results.", "values": {"unscreened_plasma_energy_of_free_electrons_eV": 2.98, "least_unscreened_plasma_energy_over_polarisations_eV": 2.21, "polarisation_of_plasmon_and_onset": "across c", "lowest_plasmon_eV": 18.91, "interband_onset_eV": null, "reflectance_percent": {"450 nm": 39, "550 nm": 44, "633 nm": 44, "650 nm": 44}, "permittivity_at_633_nm": {"ε1": 4.1, "ε2": 15}, "interband_ε2": {"0.5 eV": 40, "0.75 eV": 35, "1 eV": 32, "1.25 eV": 19, "1.5 eV": 16, "2 eV": 15, "3 eV": 12, "5 eV": 8.1}, "colour_CIELAB": {"L*": 72, "a*": 1, "b*": 4, "C*": 4}, "sunlight_absorbed_by_an_opaque_piece_percent": 51, "daylight_through_a_10_nm_film_percent": 33, "width_of_hyperbolic_range_eV": 0.0, "absorption_of_a_small_sphere_in_water_um2_per_um3": {"400 to 700 nm": 16, "700 to 1350 nm": 7.0}, "mean_interband_ε2_from_800_to_2500_nm": 28}, "structure": {"cell": {"a": 4.259, "c": 9.948}, "sites": [["Ca", "2a", 0, 0, 0], ["Ru", "4d", 0, 0.5, 0.25], ["Ge", "4e", 0, 0, 0.3662]], "relaxed_in": "r²SCAN", "starting_structure": "a calculated one from the Materials Project"}, "ground_state": {"method": "r²SCAN", "program": "dft", "energy_above_hull_meV_per_atom": 0, "magnetic_order": "none"}, "notes_on_the_results": {"notes": ["The free electrons' plasma energy is 2.98 eV (3.3 across c and 2.2 along c). The plasmon is given for light polarised across c, where the crystal conducts best. That polarisation's ε₁ first rises through zero at 0.43 eV, but with an ε₂ of 49 that is too damped to count as a plasmon. The lowest zero that is sharp, or has little loss, is the plasmon at 18.91 eV.", "Up to 8 eV, the mean ε₂ of the transitions between bands has local peaks of 42 at 0.6 eV and 9.7 at 4.5 eV. For light polarised across c, the ε₂ of the transitions between bands is already over 1 at 0.3 eV, the lowest energy that is looked at, so no onset is given. A clear window, in which it stays under 1 just above the plasmon, is looked for only where the plasmon lies under 5 eV.", "At 633 nm, depending on the polarisation, it reflects 46% across c and 40% along c, a contrast of 7 points by the unrounded values.", "Between 0.5 and 5 eV, a small sphere of it in water absorbs with its most prominent peak at 4.09 eV, where its cross-section for each volume is 44 μm² per μm³ and ε is −0.85 + 7.0i for the polarisation that absorbs most. By 5 eV that cross-section has risen further, to 59. The sphere's plasmon needs ε₁ near −3.5 and a small ε₂.", "From 5.11 eV to 5.81 eV, ε₁ is negative for one polarisation and positive for another, and that is the widest of several such stretches. But to count as hyperbolic it has to be larger in size than ε₂ in both, and no such range is 0.05 eV wide. Within that stretch it comes nearest at 5.48 eV, where ε is 0.71 + 5.8i across c and −1.1 + 8.4i along c.", "The remaining notes are on the crystal's structure and ground state.", "Learned potentials relaxed some other structures of this formula and put them higher, and DFT didn't calculate them, so one may still be lower."]}, "run_times": {"this_property": ["r²SCAN single point with independent-particle optics (5 atoms, 600 k-points, 43 empty bands): 2.4 min on 4 vCPUs (Intel Xeon)."]}}